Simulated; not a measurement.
{"formula": "Hf3Ru2", "space_group": "P4/mmm", "property": "relaxed structure and formation energy", "method": {"name": "r²SCAN", "program": "dft", "known_error": "On alloys and other crystals with few anions or none in our tests, it missed measured formation enthalpies by 0.05 eV per atom and volumes by 1.5% on average. Its competing phases and elements may have used any of our builds. Put on one zero, their energies agreed within 0.13 meV per atom in nine of ten, but about one magnetic run in fifty ended in another state."}, "notes": ["A learned potential took the relaxation's first steps, and DFT finished it. No distortion of lower symmetry was looked for, except any that an order of spins or orbitals brings, so the crystal may be unstable against one.", "The values with spin–orbit coupling rest on a further run, with no atom moved. All the others leave it out.", "The hull is built from a list of measured and predicted phases of these elements, in the same method. Most of those were relaxed by a learned potential and then loosely by DFT, which in a few left the potential's cell as it was.", "In our tests the cohesive energies of 22 transition metals missed by 0.4 eV per atom on average, and a compound carries its elements' errors in proportion.", "The states at the Fermi level are averaged over about 0.1 eV.", "A label such as Hf1 counts that element's sites, in the structure's order.", "The formation energy is relative to hcp Hf and hcp Ru.", "Our list of phases has no other structure of this formula, so none was compared."], "structure": {"cell": {"a": 3.232, "c": 17.114}, "sites": [["Hf", "1a", 0, 0, 0], ["Hf", "1d", 0.5, 0.5, 0.5], ["Hf", "2g", 0, 0, 0.1892], ["Hf", "2g", 0, 0, 0.3776], ["Ru", "2h", 0.5, 0.5, 0.0943], ["Ru", "2h", 0.5, 0.5, 0.2827]], "relaxed_in": "r²SCAN", "before_relaxation": {"source": "a calculated one from the Alexandria database", "space_group": "P4/mmm", "cell": {"a": 3.238, "c": 17.213}, "sites": [["Hf", "1a", 0, 0, 0], ["Hf", "1d", 0.5, 0.5, 0.5], ["Hf", "2g", 0, 0, 0.1894], ["Hf", "2g", 0, 0, 0.378], ["Ru", "2h", 0.5, 0.5, 0.0944], ["Ru", "2h", 0.5, 0.5, 0.2828]]}}, "values": {"formation_energy_eV_per_atom": -0.667, "energy_above_hull_meV_per_atom": 24, "cohesive_energy_eV_per_atom": 7.0, "band_gap_eV": 0.0, "states_at_fermi_level_per_eV_per_atom": 0.47, "unenhanced_sommerfeld_coefficient_mJ_per_K2_per_mol_of_atoms": 1.1, "density_g_per_cm3": 13.7, "volume_Å3_per_atom": 17.88, "magnetic_order": "none", "formation_energy_with_spin_orbit_eV_per_atom": -0.676, "band_gap_with_spin_orbit_eV": 0.0, "states_at_fermi_level_with_spin_orbit_per_eV_per_atom": 0.48, "dimensions_of_bonding": 3, "is_polar": false, "nearest_neighbours_Å": {"Hf–Ru": 2.79, "Hf–Hf": 3.1}, "neighbours": {"Hf1": "8 Ru at 2.80 Å and 6 Hf (4 at 3.23 and 2 at 3.24 Å)", "Hf2": "12 Hf (8 at 3.10 and 4 at 3.23 Å) [cuboctahedron]", "Hf3": "8 Ru (4 at 2.79 and 4 at 2.80 Å) and 6 Hf (1 at 3.22, 4 at 3.23 and 1 at 3.24 Å)", "Hf4": "4 Ru at 2.80 Å and 9 Hf (4 at 3.10, 1 at 3.22 and 4 at 3.23 Å)", "Ru1": "8 Hf at 2.80 Å and 6 Ru (1 at 3.22 and 5 at 3.23 Å)", "Ru2": "8 Hf (4 at 2.79 and 4 at 2.80 Å) and 5 Ru (1 at 3.22 and 4 at 3.23 Å)"}, "lowest_mixture_of_other_formulas": [{"formula": "HfRu", "space_group": "Pm-3m", "share_of_atoms": 0.8, "formation_energy_eV_per_atom": -0.864, "structure_is_from": "the Materials Project"}, {"formula": "Hf", "share_of_atoms": 0.2}], "energy_above_that_mixture_meV_per_atom": 24}, "notes_on_the_results": {"notes": ["The relaxed crystal is itself among the listed phases, one from Alexandria.", "No lower state came from starting with parallel or opposed spins."]}, "run_times": {"relaxation_and_ground_state": ["The learned potential PET-MAD, first guess at the structure, which DFT may not use (10 atoms): 18 s on 4 vCPUs (AMD EPYC).", "r²SCAN single point, 12 runs: from 7 s (10 atoms, 50 k-points, spin-polarised) to 74 s (20 atoms, 128 k-points, spin-polarised, light settings) on 4 vCPUs, summing to 7.0 min.", "r²SCAN relaxation, 2 runs (10 atoms): 39 s (484 k-points, 3 steps) and 40 s (256 k-points, 5 steps) on 4 vCPUs (Intel Xeon Platinum 8259CL).", "r²SCAN single point with band energies (10 atoms, 288 k-points, bands at 145 k-points): 28 s on 4 vCPUs (Intel Xeon 6975P-C).", "r²SCAN single point with density of states (10 atoms, 98 k-points, 784-point k-mesh for the density of states): 31 s on 4 vCPUs (Intel Xeon Platinum 8488C).", "r²SCAN+SOC single point with density of states (10 atoms, 98 k-points, 784-point k-mesh for the density of states): 3 s on one H100 GPU.", "Together these used 38 vCPU-minutes and 3 s of an H100."]}}